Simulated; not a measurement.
{"property": "formation energy and charge levels of a defect in a 2D semiconductor or insulator", "host": "monolayer phosphorene (black phosphorus)", "formula": "P", "defect": "an adatom of Cr", "symbol": "Cr_ad", "series": ["Adatoms on monolayer phosphorene, with what is put in changing", "Monolayers with Cr as an adatom, with the host changing"], "method": "Plane-wave PAW DFT in our DFT code, on a free-standing monolayer that repeats only in its plane, with no symmetry and no vibrations. r²SCAN+rVV10 made 149 rough relaxations in a cell of 48 sites at one k-point, from different sites, remade bonds, random moves and net spins, and from the lowest neutral shapes among 120 relaxations in the learned potential PET-MAD and in another. r²SCAN+rVV10 relaxed the lowest few at each charge in the main cell of 144 sites at Γ, and HSE06, which has no dispersion here, relaxed the lowest few of those, and each charge's shape at the next. r²SCAN+rVV10 also tried HSE06's lowest. rev-vdW-DF2 relaxed only r²SCAN+rVV10's lowest, or failing that HSE06's. Each of these three functionals has its own lattice, which is held. Forces were brought under 0.025 eV/Å. The charges from −2 to +2 were tried. The screened hybrid is a single point on HSE06's structure. It is r²SCAN with a share of exact exchange that follows the sheet's calculated screening, from 7% at short range to 100% at long range. Spin–orbit coupling is only in the values that name it, which are single points with any moment along the normal. Each listed charge's lowest state in the main cell was tested by our DFT code's search for lower electronic states. A charged cell is corrected to a lone defect by our own form of the dielectric-slab correction (after Komsa and others, Phys. Rev. X 4, 031044), with r²SCAN+rVV10's static polarisabilities and the far atoms' potentials.", "lab_check_and_known_error": "This kind missed its lab check for levels, sites and ionisation energies, and passed it for the type of doping. The levels were measured by tunnelling in Mo and W dichalcogenides on substrates, while these sheets are free, and are themselves uncertain by 0.1 to 0.35 eV. With spin–orbit shifts added, HSE06's one-electron levels missed 21 measured depths by 0.30 eV on average (14% of the gap, against a mark of 10%), mostly by being shallower, and ordered 87% of clearly different pairs rightly. Its charge transition levels missed 12 by 0.29 eV (15%), the screened hybrid's by 0.27 (14%), and both ordered only 55% rightly. HSE06 had the measured type of doping in 24 of 26 cases, and the site, shape or spin in 10 of 14, some of them measured on thicker crystals, and two hosts' ionisation energies missed by 3% on average. Before doubtful measurements were set aside those were 25 of 29, 10 of 15 and, for three hosts, 6%. No formation energy was checked against a measurement. In r²SCAN+rVV10, and mostly in Mo and W dichalcogenides, a cell about twice as large moved formation energies and levels by 0.02 eV on average (under 1% of the mean energy or gap), though a shallow carrier's can move by 0.2. In that functional VASP repeated 49 formation energies to 0.02 eV on average (0.7% of their mean size), and 99 levels to under 0.01 eV (0.3% of the gap). In 59 cases from across this kind, a search with three times the starts found an HSE06 state that was over 0.1 eV lower (4% of a typical gap) at 10 of 195 charges, by up to 0.85 eV, though at none in a Mo or W dichalcogenide.", "definitions": "A defect counts as named while its guests stay near their sites and no other atom leaves its own by most of a bond. Other defects of the same atoms, such as swaps, weren't searched in full. Charge transition levels are thermodynamic, between the lowest shapes and spins found at each charge, and include the weakly screened energy of charging a sheet in vacuum. Of the band gaps, only the screened hybrid's and G₀W₀'s have that energy too, so a level just beyond another method's edge (a negative depth) can be inside a free sheet's gap. The screened hybrid's depths can be a few tenths of an eV too large, as its gap is mostly wider than G₀W₀'s and lacks spin–orbit coupling. A substrate or a dielectric would narrow the gap, and make donors and acceptors shallower. A carrier spreads over the cell if its mean weight on the outer half of the atoms is over 60% of that on all. A charge that is only such a carrier isn't counted, and a method that doesn't hold a charge has no value for its levels. A defect that is positive at mid-gap acts as a donor, and one that is negative as an acceptor, while a neutral one may still be a deep trap. There two charges are given where a level lies within 0.1 eV, and a neutral defect's spread carrier counts as given up. The screening length is 2π times the in-plane polarisability. One-electron levels are Kohn–Sham eigenvalues above that method's valence band, aligned by the far atoms with no charge correction. They're among the ten bands on either side of the last filled one, less those that spread over the cell. Without spin or spin–orbit coupling each holds two electrons. HSE06's solid reservoirs have r²SCAN+rVV10's cells, which are scaled to its own minimum unless they hold layers, chains or molecules. In a limit that is rich in one of the host's elements, the monolayer sets the other's, and no further compound is considered. A method in which the monolayer is unstable against its elements has no such limits. Heights count from the bent sheet, and nearest atoms are in Å from the defect's middle, with z along the normal. Moments are Hirshfeld's. A small v is a vacancy.", "notes": ["The functionals differ over magnetic metals, and HSE06 suits them least, so formation energies from metallic Cr are less sure, though the levels don't rest on that. In HSE06, r²SCAN+rVV10 and rev-vdW-DF2 that metal has 3.2, 2.4 and 0.7 μB, and a cohesion of 2.8, 3.7 and 4.3 eV an atom.", "In HSE06 and r²SCAN+rVV10 neutral Cr_ad is metastable, since the same atoms are lower as another defect, which is described at the end. No barrier between them was calculated, and no other neutral value is of that form.", "Cr_ad(0) has another spin within 0.05 eV in HSE06, so its spin is undecided.", "At the charge +2, HSE06 didn't hold a further hole at the defect.", "At the charge -2, HSE06 didn't hold a further electron at the defect, though a run held it with the same atoms as another defect."], "host_values": {"lattice_constants_Å": {"HSE06": [3.284, 4.583], "r²SCAN+rVV10": [3.288, 4.587], "rev-vdW-DF2": [3.309, 4.541]}, "bonds_in_HSE06_Å": {"P–P": [2.2, 2.23]}, "band_gap_eV": {"HSE06": 1.6, "screened hybrid": 2.15, "r²SCAN+rVV10": 1.03, "rev-vdW-DF2": 0.78, "r²SCAN+rVV10 with spin–orbit coupling": 1.03, "G₀W₀ from r²SCAN, on HSE06's structure": 2.18}, "valence_band_from_the_vacuum_eV": {"HSE06": -5.46, "screened hybrid": -5.76, "r²SCAN+rVV10": -5.2, "rev-vdW-DF2": -5.16, "r²SCAN+rVV10 with spin–orbit coupling": -5.2}, "static_screening_length_in_r²SCAN+rVV10_Å": 32.4}, "formation_energy_when_neutral_eV": {"caution": "Some of these results are doubtful; see the notes after them.", "from bcc Cr": {"HSE06": 1.55, "r²SCAN+rVV10": 1.93, "rev-vdW-DF2": 2.39}, "notes_on_the_results": {"caution": ["At the charge 0 the same atoms were 0.4 eV lower as another defect, in HSE06, which isn't counted."]}}, "energy_released_as_the_free_neutral_atom_joins_the_sheet_eV": {"HSE06": 1.25, "r²SCAN+rVV10": 1.82, "rev-vdW-DF2": 1.94}, "charge_with_the_Fermi_level_at_mid_gap": {"HSE06": "+1", "screened hybrid": "+1 or 0", "r²SCAN+rVV10": "+1 or 0", "rev-vdW-DF2": "0"}, "charges_stable_within_the_gap": {"HSE06": [1, 0], "screened hybrid": [1, 0, -1]}, "charge_transition_levels": [{"transition": "(+1/0)", "caution": "Some of these results are doubtful; see the notes after them.", "from_the_vacuum_eV": {"HSE06": -4.53, "screened hybrid": -4.67, "r²SCAN+rVV10": -4.76, "rev-vdW-DF2": -4.92, "r²SCAN+rVV10 with spin–orbit coupling": -4.76}, "above_the_valence_band_eV": {"HSE06": 0.93, "screened hybrid": 1.09, "r²SCAN+rVV10": 0.44, "rev-vdW-DF2": 0.24, "r²SCAN+rVV10 with spin–orbit coupling": 0.44}, "below_the_conduction_band_eV": {"HSE06": 0.67, "screened hybrid": 1.06, "r²SCAN+rVV10": 0.59, "rev-vdW-DF2": 0.54, "r²SCAN+rVV10 with spin–orbit coupling": 0.59}, "notes_on_the_results": {"caution": ["At the charge 0 the same atoms were 0.4 eV lower as another defect, in HSE06, which isn't counted."]}}, {"transition": "(0/-1)", "caution": "Some of these results are doubtful; see the notes after them.", "from_the_vacuum_eV": {"HSE06": -3.66, "screened hybrid": -3.76, "r²SCAN+rVV10": -3.95, "rev-vdW-DF2": -4.2, "r²SCAN+rVV10 with spin–orbit coupling": -3.95}, "above_the_valence_band_eV": {"HSE06": 1.8, "screened hybrid": 2.0, "r²SCAN+rVV10": 1.24, "rev-vdW-DF2": 0.96, "r²SCAN+rVV10 with spin–orbit coupling": 1.24}, "below_the_conduction_band_eV": {"HSE06": -0.2, "screened hybrid": 0.15, "r²SCAN+rVV10": -0.21, "rev-vdW-DF2": -0.18, "r²SCAN+rVV10 with spin–orbit coupling": -0.21}, "notes_on_the_results": {"caution": ["The defect overlaps its images, so this value depends on the cell's size. In r²SCAN+rVV10 it moves by +0.24 eV from Γ to the zone's boundary. At the charge 0 the same atoms were 0.4 eV lower as another defect, in HSE06, which isn't counted. At the charge -1 the same atoms were 1.6 eV lower as another defect, in r²SCAN+rVV10's rough search, which isn't counted."]}}], "agreement_of_the_methods": "HSE06, r²SCAN+rVV10 and rev-vdW-DF2 agree on the sign of the formation energy from the elements, and span 0.84 eV, or 35% of the largest. HSE06, screened hybrid, r²SCAN+rVV10 and rev-vdW-DF2 disagree on its charge at mid-gap, though a level lies close to there. From the vacuum, the 4 functionals' (+1/0) levels span 0.39 eV, or 24% of HSE06's gap. From the vacuum, the 4 functionals' (0/-1) levels span 0.54 eV, or 34% of HSE06's gap.", "states": [{"charge": 1, "method": "HSE06", "net_spin_μB": 5, "structure": "One Cr lies 1.42 Å beyond the sheet's outer plane of atoms, in a hollow, with 3 P at 2.46 and 2.54 (×2) Å.", "largest_moments_μB": ["Cr 4.49", "P 0.09", "P 0.08", "P 0.08"], "Bader_charges_e": ["Cr +0.81"], "one_electron_levels_in_the_gap_eV": {"HSE06": ["1.34: up, empty, 78% on P, 22% on Cr", "1.39: down, empty, 94% on P, 6% on Cr"], "r²SCAN+rVV10 with spin–orbit coupling": ["0.80: empty", "0.83: empty"]}, "charge_correction_eV": 0.66, "nearest_atoms": ["Cr 0.00 0.00 2.37", "P 0.00 -1.97 0.90", "P 1.60 1.34 0.91", "P -1.60 1.34 0.91", "P 0.00 2.85 0.87"]}, {"charge": 0, "method": "HSE06", "net_spin_μB": 6, "structure": "One Cr lies 1.53 Å beyond the sheet's outer plane of atoms, in a hollow, with 3 P at 2.48 and 2.56 (×2) Å.", "largest_moments_μB": ["Cr 4.72", "P 0.14", "P 0.12", "P 0.12", "P 0.07", "P 0.06", "P 0.05"], "Bader_charges_e": ["Cr +0.63"], "one_electron_levels_in_the_gap_eV": {"HSE06": ["1.24: up, filled, 73% on P, 27% on Cr"], "r²SCAN+rVV10 with spin–orbit coupling": ["0.09: filled", "0.80: filled"]}, "nearest_atoms": ["Cr 0.00 0.00 2.51", "P 0.00 -1.93 0.96", "P 1.61 1.26 0.96", "P -1.61 1.26 0.96", "P 0.00 2.76 0.96"], "next_states_found": [{"higher_by_eV": {"HSE06": 0.03}, "net_spin_μB": 4, "structure": "One Cr lies 1.47 Å beyond the sheet's outer plane of atoms, in a hollow, with 3 P at 2.42 and 2.51 (×2) Å."}]}, {"charge": -1, "method": "HSE06", "net_spin_μB": 5, "structure": "One Cr lies 1.53 Å beyond the sheet's outer plane of atoms, in a hollow, with 3 P at 2.44 and 2.53 (×2) Å.", "largest_moments_μB": ["Cr 4.60", "P 0.09", "P 0.09", "P 0.09"], "Bader_charges_e": ["Cr +0.62"], "one_electron_levels_in_the_gap_eV": {"HSE06": ["0.18: up, filled, 68% on P, 32% on Cr", "1.30: up, filled, 75% on P, 25% on Cr", "1.34: down, filled, 94% on P, 6% on Cr"], "r²SCAN+rVV10 with spin–orbit coupling": ["0.02: filled", "0.22: filled", "0.83 (×2): filled"]}, "charge_correction_eV": 0.55, "nearest_atoms": ["Cr 0.00 0.00 2.45", "P 0.00 1.90 0.91", "P 1.59 -1.24 0.91", "P -1.59 -1.24 0.91", "P 0.00 -2.75 0.93"]}], "lowest_neutral_shapes_of_the_search": [{"method": "r²SCAN+rVV10, roughly, in the small cell", "above_the_lowest_eV": 0.0, "net_spin_μB": 6, "structure": "One Cr lies 1.51 Å beyond the sheet's outer plane of atoms, in a hollow, with 3 P at 2.47 and 2.53 (×2) Å."}, {"method": "r²SCAN+rVV10, roughly, in the small cell", "above_the_lowest_eV": 0.14, "net_spin_μB": 4, "structure": "One Cr lies 1.40 Å beyond the sheet's outer plane of atoms, in a hollow, with 3 P at 2.40 Å."}, {"method": "r²SCAN+rVV10, roughly, in the small cell", "above_the_lowest_eV": 0.17, "net_spin_μB": 4, "structure": "One Cr lies 0.90 Å beyond the sheet's outer plane of atoms, in a hollow, with 4 P at 2.27, 2.33, 2.40 and 2.54 Å. Of the host's atoms, these have drawn apart: P–P from 2.21 to 3.17 Å. The sheet bends by 0.1 Å across the cell."}, {"method": "r²SCAN+rVV10, roughly, in the small cell", "above_the_lowest_eV": 0.89, "net_spin_μB": 2, "structure": "One Cr lies 1.28 Å beyond the sheet's outer plane of atoms, in a hollow, with 4 P at 2.23, 2.29 (×2) and 2.80 Å. The sheet bends by 0.2 Å across the cell."}], "the_same_neutral_atoms_as_another_defect": {"lower_by_eV": {"HSE06": 0.37, "r²SCAN+rVV10": 0.76}, "method": "HSE06", "net_spin_μB": 2, "structure": "One Cr lies in the sheet's middle plane, in a hollow, with 8 P at 2.45 (×4), 2.55 (×2), 2.84 and 2.94 Å. Of the host's atoms, these have drawn apart: P–P from 2.23 to 3.74 Å and P–P from 2.23 to 3.75 Å. The sheet bends by 0.7 Å across the cell."}, "run_times": ["r²SCAN+rVV10 single point in our DFT code (48 atoms): 12 s on 4 vCPUs (AMD EPYC).", "r²SCAN+rVV10 rough relaxations of the search, up to eight in turn, in our DFT code, 27 runs (49 atoms): 30 to 1,572 s each on 4 vCPUs (AMD EPYC 9755).", "relaxations with a learned potential, and not DFT (49 atoms): 3 s on one shared H100.", "relaxations with the learned potential PET-MAD, and not DFT (49 atoms): 126 s on 16 vCPUs (AMD EPYC).", "r²SCAN+rVV10 single point in our DFT code, 5 runs (144 to 145 atoms): 32 to 219 s each on 16 vCPUs (AMD EPYC, AMD EPYC 9755).", "r²SCAN+rVV10 relaxation in our DFT code, 16 runs (145 atoms): 244 to 1,403 s each on 16 vCPUs (AMD EPYC 9755, Intel Xeon 6975P-C, Intel Xeon Platinum 8259CL, Intel Xeon Platinum 8375C).", "HSE06 single point in our DFT code (144 atoms): 13 s on one H200.", "HSE06 relaxation in our DFT code, 10 runs (145 atoms): 17 to 36 s each on one H100.", "r²SCAN+rVV10 search for a lower electronic state in our DFT code, 4 runs (145 atoms): 370 to 381 s each on 16 vCPUs (AMD EPYC 9755, Intel Xeon 6975P-C).", "HSE06 search for a lower electronic state in our DFT code, 4 runs (145 atoms): 35 to 57 s each on one H100.", "screened hybrid single point in our DFT code (144 atoms): 35 s on one H200.", "screened hybrid single point with a search for a lower electronic state in our DFT code, 3 runs (145 atoms): 90 to 116 s each on one H100.", "rev-vdW-DF2 single point in our DFT code (144 atoms): 20 s on 16 vCPUs (AMD EPYC).", "rev-vdW-DF2 relaxation with a search for a lower electronic state in our DFT code, 3 runs (145 atoms): 291 to 317 s each on 16 vCPUs (AMD EPYC 9755, Intel Xeon 6975P-C).", "r²SCAN+rVV10 spin–orbit single point in our DFT code (144 atoms): 10 s on one H100.", "r²SCAN+rVV10 spin–orbit single point with a search for a lower electronic state in our DFT code, 3 runs (145 atoms): 36 to 47 s each on one H100."]}